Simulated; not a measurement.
{"material": "amorphous Si₀.₈Ti₀.₂O₁.₇₁N₀.₁₉ on 4H-SiC", "family": "amorphous insulators on GaN and silicon carbide", "design": {"channel": "4H-SiC", "host": "Si", "guest": "Ti", "share": 0.2, "nitrogen": 0.1}, "what": "one cell of amorphous Si₀.₈Ti₀.₂O₁.₇₁N₀.₁₉", "formula": "Ti8N8O68Si32", "method": "Quenched from the melt with the learned potential PET-MAD, which also gave the vibrations, and relaxed with its cell in r²SCAN (our DFT code). The gap with vibrations is from one snapshot, so its difference from the gap at rest is noisy. A gap is at Γ. It passes over one filled level for every 20 anions, and up to as many empty ones that are spread over fewer than ten atoms. The optical permittivity is from r²SCAN in VASP.", "check_against_measurements": {"summary": "Barriers for holes were compared with 18 photoemission values from three groups, mostly of simple oxides on GaN. A change of insulator within one group's values was 0.63 eV off, against 1.03 eV for predicting no change, but among the metal oxides alone it was hardly better than predicting no change. Barriers for electrons failed the same check (1.6 eV off, no better than no change), and oxynitrides, the interface's own dipole and the other properties are unchecked.", "properties": {"barrier for holes": {"bar": "missed, with an error in a change of 0.63 eV, where 0.5 was allowed and predicting no change gives 1.03", "least_change_taken_as_resolved": "0.65 eV"}}, "failed": {"barrier for electrons": "an error in a change of 1.63 eV, against a bar of 0.50 and 1.60 for predicting no change"}}, "known_limit": "Against 12 measured cases on GaN and SiC, ten of this method's conduction edges were within about 0.8 eV, as often high as low. MgO's was about 3 eV too low, and that of an oxide of Al and Ti 1.5 eV too high. So a change in the barrier for electrons between insulators was no better than predicting none.", "caveats": ["By our own rule, a cell is partly crystallised if its cations' strongest Bragg peak is over half a perfect crystal's. Glassy ones have 0.15 to 0.4 of it, and some lie between.", "The hybrid's gaps of these glasses can miss those of real films by about 2 eV either way. Silica's is 9.9 eV against a measured 8.9 (Afanas'ev and Stesmans, 2000), and MgO's barriers on GaN are 2.3 eV for holes and 0.1 for electrons, against a measured 1.2 and 2.8 (Supardan and colleagues, 2019)."], "quench_ps": 13.8, "partly_crystallised": false, "density_g_cm3": 2.306, "optical_permittivity_zz": 2.539, "gap_ev": {"r2scan": 3.721, "hse06": 4.9, "dielectric_dependent_pbe0": 7.069, "dielectric_dependent_pbe0_with_vibrations": 7.327}, "cations": {"Si": {"anions_around": 4.0, "median_bond_angstrom": 1.628}, "Ti": {"anions_around": 4.5, "median_bond_angstrom": 1.843}}, "largest_force_left_ev_angstrom": 0.045, "structure_from_learned_potential": {"lattice_angstrom": [[12.157, 0.0, 0.0], [0.0, 12.157, 0.0], [0.0, 0.0, 12.157]], "sites_fractional": [["Si", 0.6357, 0.3683, 0.7306], ["O", 0.4182, 0.0646, 0.3339], ["O", 0.8789, 0.3323, 0.5169], ["O", 0.5363, 0.3046, 0.7932], ["O", 0.6609, 0.8034, 0.8361], ["O", 0.9398, 0.3573, 0.8919], ["Si", 0.9707, 0.6981, 0.1429], ["Si", 0.5087, 0.3704, 0.2997], ["O", 0.3173, 0.7573, 0.4718], ["Ti", 0.7266, 0.9221, 0.7671], ["O", 0.0641, 0.5994, 0.9127], ["O", 0.4469, 0.3941, 0.5804], ["Ti", 0.4184, 0.3495, 0.8706], ["Ti", 0.4441, 0.9549, 0.2151], ["O", 0.2021, 0.09, 0.3099], ["O", 0.8763, 0.4562, 0.703], ["O", 0.4384, 0.47, 0.9514], ["Ti", 0.9086, 0.9212, 0.0607], ["O", 0.8906, 0.1246, 0.9188], ["O", 0.6869, 0.8181, 0.4151], ["Si", 0.3118, 0.7804, 0.3428], ["Si", 0.938, 0.645, 0.909], ["O", 0.9129, 0.1956, 0.3493], ["O", 0.4518, 0.4916, 0.3098], ["Si", 0.4322, 0.1156, 0.0168], ["Si", 0.359, 0.9125, 0.9537], ["O", 0.1009, 0.6661, 0.1096], ["N", 0.6043, 0.9473, 0.2193], ["O", 0.2488, 0.8699, 0.8911], ["O", 0.0408, 0.4012, 0.1759], ["O", 0.6828, 0.9034, 0.6284], ["O", 0.7323, 0.3684, 0.8238], ["O", 0.2182, 0.2743, 0.1628], ["O", 0.3966, 0.0221, 0.5477], ["Si", 0.2166, 0.8939, 0.7639], ["Si", 0.1582, 0.5941, 0.0078], ["O", 0.7105, 0.2108, 0.005], ["O", 0.9014, 0.4177, 0.331], ["O", 0.028, 0.962, 0.3586], ["Si", 0.9215, 0.4533, 0.2046], ["Si", 0.3544, 0.5511, 0.2407], ["O", 0.5983, 0.4963, 0.7145], ["Ti", 0.3061, 0.1831, 0.2479], ["O", 0.12, 0.1919, 0.8187], ["N", 0.3445, 0.4335, 0.7554], ["O", 0.4248, 0.8389, 0.3022], ["Si", 0.1969, 0.158, 0.7148], ["Si", 0.4796, 0.0676, 0.4539], ["O", 0.1941, 0.9728, 0.4943], ["O", 0.5486, 0.0481, 0.0358], ["Si", 0.5599, 0.7869, 0.9223], ["Si", 0.6365, 0.9533, 0.0829], ["Si", 0.1301, 0.3084, 0.5425], ["Ti", 0.4542, 0.512, 0.6755], ["O", 0.0572, 0.3844, 0.6239], ["Si", 0.4064, 0.5922, 0.9947], ["N", 0.8052, 0.9966, 0.3268], ["O", 0.4063, 0.2829, 0.2991], ["Si", 0.624, 0.2622, 0.4927], ["Si", 0.9311, 0.9461, 0.2699], ["Si", 0.172, 0.399, 0.1529], ["O", 0.4125, 0.5854, 0.1262], ["Si", 0.3827, 0.7619, 0.5872], ["O", 0.3133, 0.2299, 0.7088], ["O", 0.8225, 0.3969, 0.1335], ["O", 0.7362, 0.1914, 0.2298], ["O", 0.8751, 0.9257, 0.7556], ["O", 0.5079, 0.8025, 0.56], ["O", 0.0896, 0.8565, 0.7489], ["N", 0.7635, 0.9862, 0.0352], ["N", 0.2286, 0.0255, 0.7116], ["O", 0.3011, 0.6618, 0.2885], ["O", 0.3958, 0.643, 0.6411], ["O", 0.461, 0.8654, 0.8816], ["O", 0.4246, 0.2398, 0.9783], ["O", 0.9916, 0.9043, 0.9368], ["Si", 0.9282, 0.3541, 0.6369], ["O", 0.5813, 0.355, 0.1859], ["O", 0.503, 0.6674, 0.9405], ["Ti", 0.7092, 0.2955, 0.131], ["Ti", 0.9735, 0.221, 0.8422], ["O", 0.7205, 0.1824, 0.4437], ["O", 0.5134, 0.1875, 0.5003], ["O", 0.6993, 0.055, 0.8365], ["O", 0.9282, 0.7317, 0.8109], ["O", 0.3776, 0.102, 0.1403], ["O", 0.6628, 0.3086, 0.6132], ["O", 0.2803, 0.6355, 0.9672], ["O", 0.9225, 0.587, 0.2], ["O", 0.1352, 0.1872, 0.598], ["O", 0.2147, 0.866, 0.3096], ["O", 0.3773, 0.8906, 0.0845], ["O", 0.8468, 0.5498, 0.8958], ["O", 0.2488, 0.4701, 0.235], ["Si", 0.3373, 0.3463, 0.643], ["Si", 0.6758, 0.9343, 0.3409], ["O", 0.6057, 0.8305, 0.0394], ["N", 0.5906, 0.9864, 0.4433], ["O", 0.3576, 0.0449, 0.9335], ["N", 0.9322, 0.8234, 0.1952], ["Si", 0.7926, 0.1391, 0.3398], ["O", 0.5953, 0.3556, 0.4012], ["Si", 0.974, 0.8572, 0.8124], ["Si", 0.1603, 0.9759, 0.3663], ["Si", 0.9425, 0.3141, 0.4012], ["Si", 0.283, 0.9725, 0.5925], ["N", 0.3025, 0.8486, 0.6605], ["O", 0.9154, 0.2399, 0.7076], ["O", 0.9083, 0.7112, 0.0224], ["O", 0.1814, 0.4642, 0.0357], ["Si", 0.8472, 0.4343, 0.8322], ["O", 0.2516, 0.3579, 0.5412], ["O", 0.075, 0.3101, 0.4218], ["Si", 0.6137, 0.8704, 0.5194], ["Si", 0.7614, 0.1, 0.9484], ["O", 0.9551, 0.0231, 0.159]]}, "structure_after_r2scan": {"lattice_angstrom": [[11.969, 0.234, 0.093], [0.234, 12.181, -0.16], [0.093, -0.16, 12.264]], "sites_fractional": [["Si", 0.6312, 0.3668, 0.7348], ["O", 0.4165, 0.0651, 0.3359], ["O", 0.8751, 0.3407, 0.5165], ["O", 0.5322, 0.3013, 0.7936], ["O", 0.6624, 0.7982, 0.8305], ["O", 0.934, 0.3603, 0.8924], ["Si", 0.9664, 0.6914, 0.1456], ["Si", 0.5054, 0.3698, 0.3054], ["O", 0.3237, 0.7634, 0.4662], ["Ti", 0.725, 0.9159, 0.7621], ["O", 0.0628, 0.5873, 0.9164], ["O", 0.4467, 0.3928, 0.588], ["Ti", 0.4138, 0.3508, 0.8748], ["Ti", 0.4443, 0.9548, 0.2148], ["O", 0.1988, 0.0973, 0.3176], ["O", 0.8653, 0.4606, 0.7074], ["O", 0.4479, 0.4728, 0.9468], ["Ti", 0.912, 0.9082, 0.0608], ["O", 0.8907, 0.122, 0.9081], ["O", 0.6951, 0.8184, 0.4052], ["Si", 0.3187, 0.7842, 0.3386], ["Si", 0.9372, 0.6426, 0.9112], ["O", 0.9154, 0.1953, 0.3532], ["O", 0.4497, 0.4942, 0.3118], ["Si", 0.4313, 0.1201, 0.0202], ["Si", 0.3568, 0.9199, 0.9551], ["O", 0.0983, 0.6534, 0.1125], ["N", 0.6065, 0.9508, 0.2154], ["O", 0.2491, 0.8768, 0.8895], ["O", 0.0425, 0.4046, 0.1706], ["O", 0.687, 0.9003, 0.6217], ["O", 0.7258, 0.3708, 0.8291], ["O", 0.2216, 0.2735, 0.165], ["O", 0.3933, 0.0259, 0.5477], ["Si", 0.2194, 0.8963, 0.7624], ["Si", 0.1594, 0.5841, 0.0081], ["O", 0.7098, 0.206, 0.006], ["O", 0.9013, 0.4159, 0.3287], ["O", 0.0288, 0.9639, 0.358], ["Si", 0.9177, 0.4502, 0.2033], ["Si", 0.355, 0.5531, 0.238], ["O", 0.5916, 0.4955, 0.7215], ["Ti", 0.3053, 0.1858, 0.2557], ["O", 0.1192, 0.2027, 0.8179], ["N", 0.3371, 0.434, 0.7602], ["O", 0.4342, 0.8353, 0.2963], ["Si", 0.1963, 0.1618, 0.7142], ["Si", 0.477, 0.0691, 0.455], ["O", 0.1913, 0.9743, 0.4959], ["O", 0.5505, 0.0492, 0.0313], ["Si", 0.5623, 0.7881, 0.9207], ["Si", 0.6397, 0.9545, 0.0791], ["Si", 0.1296, 0.3106, 0.5439], ["Ti", 0.4472, 0.513, 0.6814], ["O", 0.0519, 0.3888, 0.625], ["Si", 0.4105, 0.5942, 0.9957], ["N", 0.8068, 0.9978, 0.3247], ["O", 0.4023, 0.2856, 0.3091], ["Si", 0.6196, 0.2627, 0.4964], ["Si", 0.9341, 0.9425, 0.2693], ["Si", 0.1761, 0.3985, 0.1502], ["O", 0.4179, 0.5836, 0.1255], ["Si", 0.3892, 0.7619, 0.5802], ["O", 0.3145, 0.2286, 0.7076], ["O", 0.8208, 0.3915, 0.1338], ["O", 0.7409, 0.1908, 0.2313], ["O", 0.8758, 0.9159, 0.7543], ["O", 0.5162, 0.7976, 0.5526], ["O", 0.0949, 0.8509, 0.7462], ["N", 0.7692, 0.9831, 0.0317], ["N", 0.2237, 0.0273, 0.7119], ["O", 0.2988, 0.6668, 0.2842], ["O", 0.3968, 0.6426, 0.6314], ["O", 0.463, 0.8712, 0.8827], ["O", 0.4229, 0.2442, 0.9827], ["O", 0.9942, 0.8979, 0.9347], ["Si", 0.9218, 0.3593, 0.637], ["O", 0.5772, 0.3494, 0.1908], ["O", 0.5021, 0.6724, 0.9415], ["Ti", 0.7093, 0.2907, 0.1327], ["Ti", 0.9681, 0.2238, 0.8377], ["O", 0.7193, 0.1813, 0.4453], ["O", 0.5095, 0.1888, 0.5029], ["O", 0.6974, 0.0481, 0.8365], ["O", 0.9352, 0.7247, 0.8121], ["O", 0.3824, 0.1068, 0.1455], ["O", 0.6609, 0.3075, 0.6162], ["O", 0.2797, 0.6319, 0.97], ["O", 0.9108, 0.5836, 0.1955], ["O", 0.1366, 0.1903, 0.5976], ["O", 0.2237, 0.8759, 0.3065], ["O", 0.3758, 0.8967, 0.084], ["O", 0.8396, 0.5551, 0.9007], ["O", 0.2496, 0.4743, 0.2295], ["Si", 0.3351, 0.3459, 0.6482], ["Si", 0.6781, 0.9353, 0.3363], ["O", 0.6109, 0.8315, 0.0354], ["N", 0.5899, 0.9844, 0.4413], ["O", 0.3521, 0.052, 0.9401], ["N", 0.9313, 0.8175, 0.2002], ["Si", 0.7951, 0.1395, 0.3411], ["O", 0.5914, 0.3555, 0.4064], ["Si", 0.9777, 0.8498, 0.8112], ["Si", 0.1612, 0.9824, 0.3687], ["Si", 0.9422, 0.3156, 0.4022], ["Si", 0.2814, 0.9733, 0.592], ["N", 0.3093, 0.8513, 0.6579], ["O", 0.9114, 0.2457, 0.7043], ["O", 0.9092, 0.7151, 0.0242], ["O", 0.1912, 0.4546, 0.0311], ["Si", 0.8391, 0.4384, 0.8358], ["O", 0.2517, 0.3584, 0.5458], ["O", 0.0766, 0.3114, 0.4237], ["Si", 0.6195, 0.8682, 0.5125], ["Si", 0.7633, 0.0942, 0.9449], ["O", 0.9614, 0.0105, 0.1565]]}, "run_times": ["r²SCAN and HSE06 on the channel's crystal in our DFT code (8 atoms): 8 s on 16 vCPUs (Intel Xeon).", "melt, quench and vibrations of the glass with PET-MAD, 6 runs (116 atoms): 2,561 to 2,648 s each on 4 vCPUs (AMD EPYC).", "r²SCAN relaxation of the glass in our DFT code, 6 runs (116 atoms): 139 to 370 s each on 16 vCPUs (Intel Xeon).", "levels of the glass in our DFT code, once with HSE06 and twice with dielectric-dependent PBE0, 6 runs (116 atoms): 276 to 743 s each on 16 vCPUs (Intel Xeon).", "melt and quench of the insulator on the channel with PET-MAD, 10 runs (281 atoms): 1,237 to 2,406 s each on 16 vCPUs (AMD EPYC).", "r²SCAN relaxation of the stack in our DFT code, 10 runs (377 atoms): 210 to 534 s each on 16 vCPUs (Intel Xeon)."]}